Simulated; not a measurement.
{"formula": "SrBi4Si3O13", "space_group": "P6_3", "property": "effective masses", "method": {"name": "r²SCAN without spin–orbit coupling or phonons, as the bare bands' conductivity masses, averaged over each edge's carriers at 300 K", "program": "The DFT code and BoltzTraP2 26.3.1", "known_error": "Without spin–orbit coupling, masses in compounds of Tl, Pb, Bi, Po or At can be far off, and in our tests on two lead chalcogenides were about four times the measured ones or more."}, "notes": ["A carrier's mass is the harmonic mean over directions.", "The distance to the next band is the least at one k-point, among the states within 0.1 eV of the edge.", "Spin–orbit coupling on its heavy atoms can change the masses markedly.", "Coordinates of k are in the reciprocal axes of the conventional cell.", "The remaining notes are on the crystal's structure and ground state.", "With spin–orbit coupling a gap in r²SCAN is usually too narrow, so it needn't be nearer the real one than the gap without."], "caution": "The crystal's structure or ground state is in some doubt; see the notes after the results.", "values": {"electron_mass_mₑ": 2.2, "electron_masses_by_direction_mₑ": {"in the ab plane": 3.0, "along c": 1.4}, "electron_density_of_states_mass_mₑ": 3.8, "effective_density_of_conduction_states_at_300_K_per_cm3": 1.9e+20, "conduction_bottom_at": "near k = (0, 0, 0.16)", "distance_to_the_next_conduction_band_eV": 0.0, "hole_mass_mₑ": 2.6, "hole_masses_by_direction_mₑ": {"in the ab plane": 2.8, "along c": 2.3}, "hole_density_of_states_mass_mₑ": 6.9, "effective_density_of_valence_states_at_300_K_per_cm3": 4.5e+20, "valence_top_at": "near k = (0.5, 0, 0.39)", "distance_to_the_next_valence_band_eV": 0.0}, "structure": {"cell": {"a": 9.671, "c": 7.227}, "sites": [["Sr", "2b", "1/3", "2/3", -0.0046], ["Bi", "2b", "1/3", "2/3", 0.4825], ["Bi", "6c", 0.0137, 0.2385, 0.7901], ["Si", "6c", 0.0231, 0.6214, 0.752], ["O", "2a", 0, 0, 0.3497], ["O", "6c", 0.0697, 0.7395, 0.5704], ["O", "6c", 0.0984, 0.7513, 0.9223], ["O", "6c", 0.1179, 0.5228, 0.7431], ["O", "6c", 0.1678, 0.4939, 0.2703]], "relaxed_in": "r²SCAN", "starting_structure": "a guess, made by putting other elements into another crystal's structure, and relaxing or resizing it with learned potentials"}, "ground_state": {"method": "r²SCAN", "program": "dft", "energy_above_hull_meV_per_atom": 7, "magnetic_order": "none"}, "notes_on_the_results": {"notes": ["The remaining notes are on the crystal's structure and ground state.", "The ground state's band edges weren't searched for again with spin–orbit coupling, so its gap with that may be too wide.", "Without spin–orbit coupling, a wide gap in r²SCAN of an oxide of Bi is typically within about 10% of the measured edge of absorption."]}, "run_times": {"this_property": ["r²SCAN single point with band energies, 7 runs (42 atoms, 36 k-points): from 15 s (bands at 2 k-points) to 4.3 min (bands at 320 k-points) on 16 vCPUs (AMD EPYC), summing to 17 min.", "BoltzTraP2, band interpolation and Boltzmann transport (42 atoms, 10 bands, 628 irreducible k-points): 21 s on 4 vCPUs (AMD EPYC).", "Together these used 4.5 vCPU-hours."]}}